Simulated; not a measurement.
{"formula": "CsAgH2", "space_group": "I-42d", "property": "Bader charges", "method": {"name": "r²SCAN, with Bader's analysis of the density", "program": "our DFT code", "known_error": "In our tests on over 100 crystals, our DFT code's and VASP's mean charges of an element differed by 0.01 e in the median, and by about 0.3 e at most, in perchlorates, where our DFT code's match a calculation with all the electrons."}, "notes": ["A Bader charge is not an oxidation state: in a salt it's usually smaller, and in an alloy it also counts how the atoms share the space.", "Our own script averages the atoms' charges, and gives any maximum of the density on a bond between two like atoms of a non-metal or metalloid to those atoms.", "The remaining notes are on the crystal's structure and ground state.", "The gap in r²SCAN is typically 20 to 30% too narrow, by our tests."], "caution": "The crystal's structure or ground state is in some doubt; see the notes after the results.", "values": {"mean_charges_e": {"Cs": 0.76, "Ag": 0.02, "H": -0.39}, "mean_basin_volumes_Å3": {"Cs": 34.8, "Ag": 25.0, "H": 9.2}}, "structure": {"cell": {"a": 6.052, "c": 8.541}, "sites": [["Cs", "4a", 0, 0, 0], ["Ag", "4b", 0, 0, 0.5], ["H", "8d", 0.4803, 0.25, 0.125]], "relaxed_in": "r²SCAN", "starting_structure": "a calculated one from the Alexandria database"}, "ground_state": {"method": "r²SCAN", "program": "our DFT code", "energy_above_hull_meV_per_atom": 10, "magnetic_order": "none"}, "notes_on_the_results": {"notes": ["The remaining notes are on the crystal's structure and ground state.", "Another structure of this formula, one from our own calculations in space group C2/c, lies 9 meV per atom below the crystal."]}, "run_times": {"this_property": ["Our DFT code, r²SCAN single point with Bader charges (8 atoms, 6×6×6 k-mesh): 5 s on 4 vCPUs (AMD EPYC)."]}}